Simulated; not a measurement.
{"formula": "Ta5VMn4", "space_group": "P4/mmm", "property": "magnetocrystalline anisotropy and orbital moments", "method": {"name": "r²SCAN with spin–orbit coupling, in the projected form, by second variation, summed by tetrahedra", "program": "dft", "known_error": "On 20 ferromagnetic metals in our tests, given their measured structures and orders, it had the measured easy direction for 16 and the anisotropy constant within a factor of two for 10, but another order can reverse its sign. r²SCAN has no unique form for spins that can tilt. On 60 random magnets with small cells, in the DFT code but with smearing, older PAW data and coarser k-meshes, the spin–orbit part in its multicollinear form, which we trust less, differed from the projected form's by a median of 21%, and had the other sign for 6. In the projected form, second variation came within 10% of self-consistent runs for 56 of the 58 of those that had both."}, "notes": ["In the calculated order, spins are opposed in all of the V–V pairs at 3.06 Å and in none at 4.32 Å. The real crystal's pattern can be another.", "With so heavy an element, second variation can be a third off a self-consistent result.", "The anisotropy is for 0 K, and includes the dipolar energy. We haven't tested the orbital moments against measurements.", "An element's sites are numbered as they come in the structure.", "The remaining notes are on the crystal's structure and ground state.", "r²SCAN can give a metal moments that are too large, or that the real one lacks, and can choose the wrong order."], "values": {"anisotropy_constant_MJ_per_m3": 0.15, "anisotropy_energy_meV_per_magnetic_atom": 0.14, "easy_axis": "c", "direction_is_clear_of_the_k_point_error": true, "orbital_moments_μB": {"spins along c": {"V": -0.07, "Mn2": -0.007}, "spins along a": {"V": -0.058, "Mn2": -0.002}}}, "structure": {"cell": {"a": 3.055, "c": 15.477}, "sites": [["Ta", "1a", 0, 0, 0], ["Ta", "2g", 0, 0, 0.1964], ["Ta", "2g", 0, 0, 0.3927], ["V", "1d", 0.5, 0.5, 0.5], ["Mn", "2h", 0.5, 0.5, 0.0981], ["Mn", "2h", 0.5, 0.5, 0.2945]], "relaxed_in": "r²SCAN", "starting_structure": "a calculated one from the Alexandria database"}, "ground_state": {"method": "r²SCAN", "program": "dft", "energy_above_hull_meV_per_atom": 32, "magnetic_order": "antiferromagnetic"}, "notes_on_the_results": {"notes": ["Spin–orbit coupling is added to the collinear state by second variation. In r²SCAN the spin moments within atomic spheres are V ±0.71, Mn2 ±0.04 μB.", "The easy axis is c. Spins at right angles to it, along a, cost 0.138 meV per magnetic atom more, so K = 0.153 MJ/m³, to within about 0.056 from the k-points and how they are summed.", "In meV per magnetic atom, the energy along a less that along c is made of +0.139 from spin–orbit coupling in second variation with smearing, −0.004 from removing the smearing and +0.003 from the dipolar fields between the atoms (without a sample's shape). Half the change in each element's spin–orbit energy is Ta +0.155, V +0.032, Mn −0.011. That splits what two elements cause together equally between them, and would add up to the first part if second order were exact.", "Orbital moments are means over a site's atoms, projected on orthogonalised (Löwdin) atomic orbitals, in second variation, and positive where parallel to the atom's spin.", "The dipolar part is summed over the spin density of the run without spin–orbit coupling. It leaves out each atom's field on itself, taking an atom to be all the points that lie nearest to it.", "In its projected form, r²SCAN sees the spin density only along the direction that is being tested, so a tilt of the spins away from that direction has no exchange field.", "The finest k-mesh has 1,152 points. The directions' energies are summed on it by tetrahedra, which have no smearing but converge more slowly with the k-mesh. The density, the spin and orbital moments and the elements' shares have a Gaussian smearing of 0.1 eV. The PAW data and the cutoff, of 528 eV, are the defaults of the DFT code."]}, "run_times": {"this_property": ["r²SCAN single point (20 atoms, 144 k-points, spin-polarised): 59 s on 8 vCPUs (Intel Xeon).", "NumPy and SciPy, dipolar sum over the spin density: 11 s on 8 vCPUs (Intel Xeon).", "r²SCAN single point with force-theorem magnetic anisotropy, continued from the converged state (20 atoms, 144 k-points, 1,152-point k-mesh for the non-self-consistent bands, spin-polarised): 7.4 min on 8 vCPUs (Intel Xeon).", "Together these used 68 vCPU-minutes."]}}